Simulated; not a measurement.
{"formula": "Ni4Pd5Ag", "space_group": "P4/mmm", "property": "optical response and colour of a metal", "method": {"name": "r²SCAN", "program": "dft", "known_error": "In our tests on 21 metals, its reflectance near 633 nm missed the measured one by 4 percentage points in the median, but by 19 to 28 in copper, TiN and AuAl₂, and in an earlier test by 38 in VN."}, "notes": ["The spectrum is that of independent particles, without local fields or spin–orbit coupling. The free electrons' damping isn't calculated, but taken as 0.1 eV. The transitions between bands are smeared by 0.1 eV, and their lifetimes, which would smooth peaks and dips, are left out.", "A reflectance is a flat surface's at normal incidence, and the colour is that of its mirror reflection in daylight. They and ε are means over polarisations. The film is free-standing and has that mean ε, and the sunlight is AM1.5G. The sphere is far smaller than the wavelength, and a value for a range is a mean over photon energy.", "These are the figures of the magnetic order that is given, and can change much with that order. The plasma energy and colour can be far off if the moments are false.", "The lowest plasmon is taken as the first energy at which ε₁ rises through zero with an ε₂ under 2, or under 5 if that zero is sharp.", "The remaining notes are on the crystal's structure and ground state.", "r²SCAN can give a metal moments that are too large, or that the real one lacks, and can choose the wrong order."], "caution": "The crystal's structure or ground state is in some doubt; see the notes after the results.", "values": {"unscreened_plasma_energy_of_free_electrons_eV": 6.07, "least_unscreened_plasma_energy_over_polarisations_eV": 5.32, "polarisation_of_plasmon_and_onset": "across c", "lowest_plasmon_eV": null, "interband_onset_eV": null, "reflectance_percent": {"450 nm": 62, "550 nm": 66, "633 nm": 70, "650 nm": 70}, "permittivity_at_633_nm": {"ε1": -14, "ε2": 18}, "interband_ε2": {"0.5 eV": 78, "0.75 eV": 42, "1 eV": 33, "1.25 eV": 32, "1.5 eV": 25, "2 eV": 17, "3 eV": 9.8, "5 eV": 4.7}, "plasmonic_quality_−ε1/ε2_at_633_nm": 0.77, "colour_CIELAB": {"L*": 85, "a*": 1, "b*": 4, "C*": 4}, "sunlight_absorbed_by_an_opaque_piece_percent": 28, "daylight_through_a_10_nm_film_percent": 25, "width_of_hyperbolic_range_eV": 0.0, "absorption_of_a_small_sphere_in_water_um2_per_um3": {"400 to 700 nm": 18, "700 to 1350 nm": 3.5}, "mean_interband_ε2_from_800_to_2500_nm": 38}, "structure": {"cell": {"a": 2.73, "c": 18.162}, "sites": [["Ni", "2g", 0, 0, 0.0959], ["Ni", "2g", 0, 0, 0.2886], ["Pd", "1c", 0.5, 0.5, 0], ["Pd", "2h", 0.5, 0.5, 0.1927], ["Pd", "2h", 0.5, 0.5, 0.3829], ["Ag", "1b", 0, 0, 0.5]], "relaxed_in": "r²SCAN", "starting_structure": "a calculated one from the Alexandria database"}, "ground_state": {"method": "r²SCAN", "program": "dft", "energy_above_hull_meV_per_atom": 48, "magnetic_order": "ferromagnetic", "kind_of_order_is_decided_in_this_method": false}, "notes_on_the_results": {"notes": ["The free electrons' plasma energy is 6.07 eV (6.4 across c and 5.3 along c). The plasmon is given for light polarised across c, where the crystal conducts best. That polarisation's ε₁ first rises through zero at 7.87 eV, but with an ε₂ of 2.2 that is too damped to count as a plasmon. With such a loss a zero counts only if its width is under a fifth of its energy, and this one's width is 4.33 eV. That polarisation has no plasmon up to 24 eV.", "For light polarised across c, the ε₂ of the transitions between bands is already over 1 at 0.3 eV, the lowest energy that is looked at, so no onset is given.", "At 633 nm, depending on the polarisation, it reflects 72% across c and 65% along c, a contrast of 7 points.", "The absorption of a small sphere of it in water has no strong, clear peak between 0.5 and 5 eV, but rises to 103 μm² per μm³ by 5 eV. The sphere's plasmon needs ε₁ near −3.5 and a small ε₂.", "From 7.61 eV to 7.87 eV, ε₁ is negative for one polarisation and positive for another. But to count as hyperbolic it has to be larger in size than ε₂ in both, and no such range is 0.05 eV wide. Within that stretch it comes nearest at 7.71 eV, where ε is −0.14 + 2.3i across c and 0.14 + 2.1i along c.", "The remaining notes are on the crystal's structure and ground state.", "The magnetic order is undecided, since the lowest states are too close to rank with confidence."]}, "run_times": {"this_property": ["r²SCAN single point with independent-particle optics (10 atoms, 1,024 k-points, 512-point k-mesh for the optics, 185 bands, k·p interpolation between the k-points, spin-polarised): 2.1 min on 16 vCPUs (AMD EPYC)."]}}